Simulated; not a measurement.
{"formula": "GeIrSe", "space_group": "P2_1", "property": "orbital make-up of the electronic states", "method": {"name": "r²SCAN, with Löwdin's projections of the states", "program": "our DFT code", "known_error": "In our tests on 61 crystals, our DFT code and VASP agreed within 0.05 eV on a centre and 1 point on a share nine times in ten, but another choice of orbitals often changes a share by 10 to 60% of itself, and typically moves a centre by 0.1 eV, or by 0.3 for an early metal's d and 0.7 for a metal's p."}, "notes": ["Our DFT code projects the states on free atoms' orbitals, made orthogonal by Löwdin's method, and our own script averages over energy, so counts and shares are approximate.", "A shell's centre is the mean energy of the middle 80% of its filled states, over all its element's atoms, and its marks are the means around their 10% and 90% points. Its count includes its share of the bonds, so a formally empty shell has one too.", "Energies are from the valence-band top, and states are counted down to −12 eV, or −17 for Ge 4s, Ge 4p and Se 4p. A shell may have gaps between its marks, so its centre is a mean and needn't be a level. Weight in a distant band can pull a mark far out, and the centre too.", "The shares of the highest filled and the lowest empty state are means over any states that are degenerate with them. Those within 0.3 eV can differ, since a flatter band nearby can outweigh that state.", "The rest of the states lies in shells that aren't named, such as most elements' outer s, or in no orbital, as between the atoms. Most metals' empty p shells aren't projected on, so their neighbours' counts and shares take in part of that weight.", "These states are calculated without spin–orbit coupling, which would split Ir 5d and Se 4p.", "The remaining notes are on the crystal's structure and ground state.", "With spin–orbit coupling a gap in r²SCAN is usually too narrow, so it needn't be nearer the real one than the gap without."], "values": {"filled_shells": {"Ge 4s": {"electrons_per_atom": 1.5, "centre_eV": -8.21, "lower_mark_eV": -10.3, "upper_mark_eV": -3.5}, "Ge 4p": {"electrons_per_atom": 2.5, "centre_eV": -3.19, "lower_mark_eV": -8.3, "upper_mark_eV": -0.7}, "Ir 5d": {"electrons_per_atom": 7.9, "centre_eV": -2.89, "lower_mark_eV": -5.7, "upper_mark_eV": -1.1}, "Se 4p": {"electrons_per_atom": 4.2, "centre_eV": -4.16, "lower_mark_eV": -7.0, "upper_mark_eV": -0.9}}, "shares_within_0.3_eV_of_the_valence_band_top_percent": {"Se 4p": 31, "Ir 5d": 31, "Ge 4p": 30, "Ge 4s": 2, "the rest": 6}, "shares_within_0.3_eV_of_the_conduction_band_bottom_percent": {"Ir 5d": 50, "Se 4p": 27, "Ge 4p": 11, "Ge 4s": 4, "the rest": 8}, "shares_of_the_highest_filled_state_percent": {"Ge 4p": 31, "Se 4p": 30, "Ir 5d": 30, "Ge 4s": 2, "the rest": 8}, "shares_of_the_lowest_empty_state_percent": {"Ir 5d": 57, "Se 4p": 20, "Ge 4p": 13, "Ge 4s": 1, "the rest": 10}}, "structure": {"cell": {"a": 6.167, "b": 6.13, "c": 6.267, "beta": 113.92}, "sites": [["Ge", "2a", 0.1481, 0, 0.1285], ["Ge", "2a", 0.345, 0.494, 0.4279], ["Ir", "2a", 0.2708, 0.139, 0.5432], ["Ir", "2a", 0.2771, 0.64, 0.0442], ["Se", "2a", 0.1539, 0.7529, 0.6243], ["Se", "2a", 0.3368, 0.2591, 0.9382]], "relaxed_in": "r²SCAN", "starting_structure": "a calculated one from the Alexandria database"}, "ground_state": {"method": "r²SCAN", "program": "our DFT code", "energy_above_hull_meV_per_atom": 43, "magnetic_order": "none"}, "notes_on_the_results": {"notes": ["The remaining notes are on the crystal's structure and ground state.", "The crystal lies 43 meV per atom above another structure of this formula, one built by analogy with a form of IrGeAs, in space group P2_1/c.", "At its size, the gap in r²SCAN is typically 20 to 40% too narrow, by our tests, and can be under half the real one."]}, "run_times": {"this_property": ["Our DFT code, r²SCAN single point with density of states (12 atoms, 100 k-points, 900-point k-mesh for the density of states): 65 s on 16 vCPUs (AMD EPYC)."]}}